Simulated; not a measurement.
{"formula": "HgInAlSe4", "space_group": "I-4", "property": "spin–orbit splittings at the band edges", "method": {"name": "r²SCAN with spin–orbit coupling", "program": "dft", "known_error": "In our tests on 11 semiconductors with no atom heavier than tellurium, r²SCAN's split-off energies were typically 5% under the measured ones (in Carrier and Wei, arXiv:cond-mat/0403409), while its gaps are usually too narrow, and its spin splittings have had only one test against measurement (Sakano et al., arXiv:1205.3005)."}, "notes": ["The bands, and so the gap, were made self-consistent with spin–orbit coupling, with no atom moved.", "The remaining notes are on the crystal's structure and ground state.", "The gap in r²SCAN+rVV10 is typically 20 to 30% too narrow, by our tests.", "With spin–orbit coupling a gap in r²SCAN+rVV10 is usually too narrow, so it needn't be nearer the real one than the gap without."], "caution": "Some of these results are doubtful; see the notes after them.", "structure": {"cell": {"a": 5.915, "c": 10.937}, "sites": [["Hg", "2a", 0, 0, 0], ["In", "2b", 0, 0, 0.5], ["Al", "2c", 0, 0.5, 0.25], ["Se", "8g", 0.2474, 0.2422, 0.3542]], "relaxed_in": "r²SCAN+rVV10", "starting_structure": "a calculated one, made by putting other elements into a structure from the Materials Project or the Crystallography Open Database and relaxing it with the learned potential PET-OMat"}, "values": {"r²SCAN_gap_without_the_coupling_eV": 1.42, "r²SCAN_gap_with_the_coupling_eV": 1.3, "valence_top_at": "Γ", "conduction_bottom_at": "Γ", "valence_spin_splitting_meV": 0, "valence_spin_splitting_coefficient_α_eV_Å": 0.15, "conduction_spin_splitting_meV": 0, "conduction_spin_splitting_coefficient_α_eV_Å": "under 0.05"}, "ground_state": {"method": "r²SCAN+rVV10", "program": "dft", "energy_above_hull_meV_per_atom": 2, "magnetic_order": "none"}, "notes_on_the_results": {"notes": ["Without the coupling, the valence edge at Γ has three levels within 414 meV. With it, the second pair of levels there lies 159 meV lower than the first, and the third 617 meV lower. The closest fit to one threefold level has a split-off energy of 368 meV. That doesn't count as a value, since levels so far apart may be unrelated, and fit by chance.", "Without the coupling, the conduction edge isn't a threefold level that lies clear of the other bands, so it gets no split-off energy.", "Spins at the valence edge: the band's two branches lie within 1 meV of each other. Near Γ they part by 2αk, with a linear coefficient α of 0.15 eV Å across [0 0 1] and next to nothing along it. The two branches carry next to no spin.", "Spins at the conduction edge: the band's two branches lie within 1 meV of each other. Near Γ they have no splitting that is linear in k, or one with a coefficient under 0.05 eV Å."]}, "run_times": {"this_property": ["r²SCAN single point, 2 runs (7 atoms): 10 s (4×4×4 k-mesh) and 28 s (200 k-points) on 4 vCPUs (Intel Xeon).", "r²SCAN single point with band energies, 2 runs (7 atoms, 4×4×4 k-mesh): 17 s (bands at 3 k-points) and 35 s (bands at 62 k-points) on 4 vCPUs (Intel Xeon).", "r²SCAN+SOC single point with band energies (7 atoms, 4×4×4 k-mesh, with a search for the band edges over many further k-points): 11 s on 16 vCPUs (AMD EPYC).", "Together these used 8.9 vCPU-minutes."]}}